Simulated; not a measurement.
{"formula": "V3Ni", "space_group": "Pm-3n", "property": "surface energy and work function", "of": {"face": "(1 0 0)", "termination": "half a plane of V, with V2Ni at 1.16 Å beneath it as cut"}, "method": {"name": "r²SCAN on a slab", "program": "dft"}, "notes": ["The cut leaves half of one plane on each side, and a face that ends in a whole plane can have very different values.", "The cut breaks 41.8 V–V (2.32 to 2.85 Å) and 27.9 V–Ni (2.59 Å) bonds per nm², for the two new faces together.", "The slab is bare and stoichiometric. A learned potential (PET-OMat) chose its cut and starting positions, from which r²SCAN relaxed it."], "caution": "Some of these results are doubtful; see the notes after them.", "structure": {"cell": {"a": 4.641}, "sites": [["V", "6c", 0.25, 0, 0.5], ["Ni", "2a", 0, 0, 0]], "relaxed_in": "r²SCAN", "starting_structure": "a calculated one from the Materials Project", "slab": {"atoms": 48, "thickness_A": 13.9, "surface_cell": {"a": 6.56, "b": 6.57, "gamma": 90.0}}}, "values": {"surface_energy_J_per_m2": null, "work_function_eV": null}, "ground_state": {"method": "r²SCAN", "program": "dft", "energy_above_hull_meV_per_atom": 0, "magnetic_order": "antiferromagnetic"}, "notes_on_the_results": {"notes": ["The slab, or the cell that it's set against, may not have kept the crystal's state of spins and orbitals. So its figures are unreliable, and none is given as a value.", "The remaining notes are on the crystal's structure and ground state.", "DFT often gives a metal weak moments that the real one lacks, so this one's may not be real."], "on_the_method": {"known_error": "None applies, since it gives no value."}}, "run_times": {"this_property": ["The learned potential PET-OMat, first guess at the structure, which DFT may not use (8 atoms): 8 s on 4 vCPUs (Intel Xeon).", "The learned potential PET-OMat, screening and relaxations of candidate slabs, 3 runs (at most 96 atoms): from 41 s (1 face) to 1.7 min (8 faces) on 16 vCPUs, summing to 3.5 min.", "r²SCAN relaxation in a fixed cell, with its SCF unconverged, 5 runs (spin-polarised, cell with vacuum): from 8.3 min (24 atoms, 64 k-points) to 92 min (48 atoms, 36 k-points) on 16 vCPUs, summing to 2.9 h.", "r²SCAN relaxation in a fixed cell, unfinished (48 atoms, 30 k-points, spin-polarised, cell with vacuum): 5.0 h on 32 vCPUs (AMD EPYC).", "r²SCAN relaxation in a fixed cell, 4 runs (spin-polarised, cell with vacuum): from 2.2 h (32 atoms, 48 k-points, 5 steps) to 3.3 h (24 atoms, 64 k-points, 13 steps) on 32 vCPUs, summing to 11 h.", "r²SCAN single point, 7 runs (spin-polarised): from 1.8 min (8 atoms, 2,016 k-points) to 34 min (48 atoms, 81 k-points, cell with vacuum) on 16 vCPUs (AMD EPYC), summing to 1.7 h.", "Together these used 574 vCPU-hours.", "These runs were for 5 cuts of its faces together."]}}